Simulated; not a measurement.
{"formula": "Y2MnCo3Ge4", "space_group": "P-4m2", "property": "relaxed structure and formation energy", "method": {"name": "r²SCAN", "program": "dft", "known_error": "On magnetic metals in our tests, it missed measured formation enthalpies by 0.08 eV per atom and volumes by 2% on average. Its competing phases and elements may have used any of our builds. Put on one zero, their energies agreed within 0.13 meV per atom in nine of ten, but about one magnetic run in fifty ended in another state."}, "notes": ["A learned potential took the relaxation's first steps, and DFT finished it. No distortion of lower symmetry was looked for, except any that an order of spins or orbitals brings, so the crystal may be unstable against one.", "The hull is built from a list of measured and predicted phases of these elements, in the same method. Most of those were relaxed by a learned potential and then loosely by DFT, which in a few left the potential's cell as it was.", "In our tests the cohesive energies of 22 transition metals missed by 0.4 eV per atom on average, and a compound carries its elements' errors in proportion.", "The states at the Fermi level are averaged over about 0.1 eV.", "A label such as Co1 counts that element's sites, in the structure's order.", "Our list of phases has no other structure of this formula, so none was compared.", "r²SCAN puts the magnetic metals Cr, Fe and Co too low in energy beside many of their compounds, so one that has been made can seem unstable, most of all where that element is among its competing phases. In our tests, the formation energies of CoSb, Co₂P, Zr₂Co, HfCo₂, FeGe, FeSi and Cr₃Si lay about 0.1 to 0.2 eV per atom above measured ones, but those of Pt's alloys with Cr or Fe (CrPt₃, FePt, FePt₃ and Fe₃Pt) lay about as far below.", "r²SCAN can give a metal moments that are too large, or that the real one lacks, and can choose the wrong order."], "values": {"formation_energy_eV_per_atom": -0.506, "energy_above_hull_meV_per_atom": 58, "cohesive_energy_eV_per_atom": 4.62, "band_gap_eV": 0.0, "states_at_fermi_level_per_eV_per_atom": 0.53, "unenhanced_sommerfeld_coefficient_mJ_per_K2_per_mol_of_atoms": 1.25, "density_g_per_cm3": 7.12, "volume_Å3_per_atom": 16.33, "magnetic_order": "antiferromagnetic", "kind_of_order_is_decided_in_this_method": true, "net_moment_μB_per_formula_unit": 0.0, "dimensions_of_bonding": 3, "is_polar": false, "nearest_neighbours_Å": {"Co–Ge": 2.31, "Mn–Ge": 2.53, "Y–Ge": 3.06}, "neighbours": {"Y": "8 Ge (4 at 3.06 and 4 at 3.11 Å), 6 Co (4 at 3.07 and 2 at 3.35 Å) and 2 Mn at 3.35 Å", "Mn": "4 Ge at 2.53 Å, 4 Co at 2.84 Å and 4 Y at 3.35 Å", "Co1": "4 Ge at 2.53 Å, 4 Mn at 2.84 Å and 4 Y at 3.35 Å", "Co2": "5 Ge (1 at 2.31 and 4 at 2.35 Å) and 4 Y at 3.07 Å", "Ge1 and Ge2": "4 Co at 2.35 Å, 4 Ge at 2.84 Å and 4 Y at 3.11 Å [distorted cuboctahedron]", "Ge3": "3 Co (1 at 2.31 and 2 at 2.53 Å), 2 Mn at 2.53 Å and 4 Y at 3.06 Å"}, "shortest_distances_of_other_pairs_Å": {"Co–Co": 3.73}, "lowest_mixture_of_other_formulas": [{"formula": "YCo2Ge2", "space_group": "I4/mmm", "share_of_atoms": 0.75, "formation_energy_eV_per_atom": -0.557, "structure_is_from": "the Materials Project"}, {"formula": "YMn2Ge2", "space_group": "I4/mmm", "share_of_atoms": 0.25, "formation_energy_eV_per_atom": -0.588, "structure_is_from": "the Materials Project"}], "energy_above_that_mixture_meV_per_atom": 58}, "structure": {"cell": {"a": 4.021, "c": 10.103}, "sites": [["Y", "2g", 0, 0.5, 0.2648], ["Mn", "1a", 0, 0, 0], ["Co", "1b", 0.5, 0.5, 0], ["Co", "2g", 0, 0.5, 0.6197], ["Ge", "1c", 0.5, 0.5, 0.5], ["Ge", "1d", 0, 0, 0.5], ["Ge", "2g", 0, 0.5, 0.8483]], "relaxed_in": "r²SCAN", "before_relaxation": {"source": "a calculated one from the Alexandria database", "space_group": "P-4m2", "cell": {"a": 4.021, "c": 10.033}, "sites": [["Y", "2g", 0, 0.5, 0.2581], ["Mn", "1a", 0, 0, 0], ["Co", "1b", 0.5, 0.5, 0], ["Co", "2g", 0, 0.5, 0.6251], ["Ge", "1c", 0.5, 0.5, 0.5], ["Ge", "1d", 0, 0, 0.5], ["Ge", "2g", 0, 0.5, 0.8587]]}}, "notes_on_the_results": {"notes": ["The formation energy is relative to hcp Y (ferromagnetic in r²SCAN, unlike the real metal; the moments lower that metal by about 40 meV per Y atom), antiferromagnetic δ-Mn (lower in r²SCAN than its usual form), ferromagnetic fcc Co (lower in r²SCAN than its usual form) and diamond Ge."]}, "run_times": {"relaxation_and_ground_state": ["The learned potential PET-OMat, first guess at the structure, which DFT may not use (10 atoms): 9 s on 4 vCPUs (AMD EPYC).", "r²SCAN single point, 9 runs (spin-polarised): from 15 s (10 atoms, 64 k-points) to 72 s (20 atoms, 98 k-points, light settings) on 4 vCPUs (AMD EPYC), summing to 5.1 min.", "r²SCAN single point, 9 runs (spin-polarised): from 18 s (10 atoms, 576 k-points) to 78 s (20 atoms, 288 k-points) on 16 vCPUs (AMD EPYC), summing to 6.5 min.", "r²SCAN relaxation, 4 runs (spin-polarised): from 20 s (10 atoms, 256 k-points, 5 steps) to 1.9 min (20 atoms, 120 k-points, 6 steps) on 16 vCPUs (AMD EPYC), summing to 4.6 min.", "r²SCAN single point with band energies (20 atoms, 288 k-points, bands at 96 k-points, spin-polarised): 75 s on 16 vCPUs (AMD EPYC).", "Together these used 3.7 vCPU-hours."]}}